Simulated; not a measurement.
{"formula": "La2CuGaS5", "space_group": "Cmc2_1", "property": "relaxed structure and formation energy", "method": {"name": "r²SCAN", "program": "dft", "known_error": "On compounds other than oxides and halides in our tests, it missed measured formation enthalpies by 0.06 eV per atom and volumes by 1.6% on average. Its competing phases and elements may have used any of our builds. Put on one zero, their energies agreed within 0.13 meV per atom in nine of ten, but about one magnetic run in fifty ended in another state."}, "notes": ["A learned potential took the relaxation's first steps, and DFT finished it. No distortion of lower symmetry was looked for, except any that an order of spins or orbitals brings, so the crystal may be unstable against one.", "The hull is built from a list of measured and predicted phases of these elements, in the same method. Most of those were relaxed by a learned potential and then loosely by DFT, which in a few left the potential's cell as it was.", "In our tests the cohesive energies of 22 transition metals missed by 0.4 eV per atom on average, and a compound carries its elements' errors in proportion.", "A label such as La1 counts that element's sites, in the structure's order.", "Our list of phases has no other structure of this formula, so none was compared.", "r²SCAN puts Cu's and Ag's filled d levels too high, so such a compound's gap is typically 0.6 to 1.1 eV too narrow, and can close."], "values": {"formation_energy_eV_per_atom": -1.666, "energy_above_hull_meV_per_atom": 49, "cohesive_energy_eV_per_atom": 4.93, "band_gap_eV": 1.23, "gap_is_direct": true, "least_direct_gap_eV": 1.23, "density_g_per_cm3": 4.85, "volume_Å3_per_atom": 21.74, "magnetic_order": "none", "dimensions_of_bonding": 3, "is_polar": true, "nearest_neighbours_Å": {"Cu–S": 2.22, "Ga–S": 2.26, "La–S": 2.87}, "neighbours": {"La1": "8 S at 2.95 to 3.14 Å and 2 Cu at 3.35 Å", "La2": "8 S at 2.87 to 3.25 Å and 1 Cu at 3.18 Å", "Cu": "3 S (1 at 2.22 and 2 at 2.24 Å) and 3 La (1 at 3.18 and 2 at 3.35 Å)", "Ga": "4 S (1 at 2.26, 1 at 2.32 and 2 at 2.34 Å) [GaS₄, with angles of 91, 108, 114 and 116°]", "S1": "2 Ga at 2.34 Å (114° apart) and 2 La at 3.14 and 3.25 Å", "S2": "2 Cu at 2.24 Å (122° apart) and 3 La (2 at 2.87 and 1 at 3.06 Å)", "S3": "1 Ga at 2.26 Å and 3 La (2 at 2.96 and 1 at 3.21 Å)", "S4": "1 Cu at 2.22 Å and 4 La (2 at 2.95 and 2 at 2.98 Å)", "S5": "1 Ga at 2.32 Å and 4 La (2 at 3.02 and 2 at 3.06 Å)"}, "shortest_distances_of_other_pairs_Å": {"La–Ga": 3.73, "Cu–Ga": 3.85, "La–La": 3.93, "Cu–Cu": 3.93, "Ga–Ga": 3.93}, "lowest_mixture_of_other_formulas": [{"formula": "La2S3", "space_group": "Pnma", "share_of_atoms": 0.556, "formation_energy_eV_per_atom": -2.517, "structure_is_from": "the Materials Project"}, {"formula": "CuGaS2", "space_group": "I-42d", "share_of_atoms": 0.444, "formation_energy_eV_per_atom": -0.712, "structure_is_from": "the Materials Project"}], "energy_above_that_mixture_meV_per_atom": 49}, "structure": {"cell": {"a": 3.929, "b": 17.292, "c": 11.519}, "sites": [["La", "4a", 0, 0.1158, 0], ["La", "4a", 0, 0.1342, 0.3825], ["Cu", "4a", 0, 0.2435, 0.604], ["Ga", "4a", 0, 0.4281, 0.2326], ["S", "4a", 0, 0.0441, 0.6299], ["S", "4a", 0, 0.2918, 0.0264], ["S", "4a", 0, 0.3173, 0.3365], ["S", "4a", 0, 0.3592, 0.6878], ["S", "4a", 0, 0.4977, 0.9007]], "relaxed_in": "r²SCAN", "before_relaxation": {"source": "a calculated one from the Alexandria database", "space_group": "Cmc2_1", "cell": {"a": 3.941, "b": 17.351, "c": 11.525}, "sites": [["La", "4a", 0, 0.1149, 0], ["La", "4a", 0, 0.1339, 0.3824], ["Cu", "4a", 0, 0.2456, 0.6009], ["Ga", "4a", 0, 0.4275, 0.231], ["S", "4a", 0, 0.0444, 0.6263], ["S", "4a", 0, 0.292, 0.0251], ["S", "4a", 0, 0.3174, 0.3391], ["S", "4a", 0, 0.3605, 0.6879], ["S", "4a", 0, 0.4974, 0.9005]]}}, "notes_on_the_results": {"notes": ["Through its 8 S, La1 shares faces with 3 La, edges with 3 La, 2 Cu and 2 Ga, and corners with 4 La and 2 Ga. Through its 8 S, La2 shares faces with 3 La, edges with 3 La and 1 Cu, and corners with 4 La, 4 Cu and 5 Ga. Through its 3 S, Cu shares edges with 3 La, and corners with 4 La and 2 Cu (Cu–S–Cu 122°). Through its 4 S, Ga shares edges with 2 La, and corners with 7 La and 2 Ga (Ga–S–Ga 114°).", "The formation energy is relative to double hcp La, fcc Cu, α-Ga and orthorhombic S₈.", "No moments survive from a start with parallel spins.", "The band gap is direct, at Γ."]}, "run_times": {"relaxation_and_ground_state": ["The learned potential PET-MAD, first guess at the structure, which DFT may not use (18 atoms): 14 s on 4 vCPUs (AMD EPYC).", "r²SCAN single point, 2 runs (18 atoms): 37 s (24 k-points, spin-polarised) and 49 s (120 k-points) on 4 vCPUs (AMD EPYC).", "r²SCAN relaxation (18 atoms, 24 k-points, 6 steps): 52 s on 4 vCPUs (AMD EPYC).", "r²SCAN single point with band energies (18 atoms, 24 k-points, bands at 48 k-points): 16 s on 16 vCPUs (AMD EPYC).", "r²SCAN single point with band energies (18 atoms, 24 k-points, bands at 5 k-points): 21 s on 4 vCPUs (AMD EPYC).", "Together these used 16 vCPU-minutes."]}}